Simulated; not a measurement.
{"formula": "FeRhPtCu", "space_group": "F-43m", "property": "orbital make-up of the electronic states", "method": {"name": "r²SCAN, with Löwdin's projections of the states", "program": "our DFT code", "known_error": "In our tests on 61 crystals, our DFT code and VASP agreed within 0.05 eV on a centre and 1 point on a share nine times in ten, but another choice of orbitals often changes a share by 10 to 60% of itself, and typically moves a centre by 0.1 eV, or by 0.3 for an early metal's d and 0.7 for a metal's p."}, "notes": ["Our DFT code projects the states on free atoms' orbitals, made orthogonal by Löwdin's method, and our own script averages over energy, so counts and shares are approximate.", "A shell's centre is the mean energy of the middle 80% of its filled states, over all its element's atoms, and its marks are the means around their 10% and 90% points. Its count includes its share of the bonds, so a formally empty shell has one too.", "Energies are from the Fermi level, and states are counted down to −12 eV. A shell may have gaps between its marks, so its centre is a mean and needn't be a level. Weight in a distant band can pull a mark far out, and the centre too.", "Densities of states are of both spins, and are converged to about 5%, except beside narrow peaks and in dips. Those at the Fermi level are averaged over about 0.1 eV, so beside a steep edge they take in its tail.", "The rest of the states lies in shells that aren't named, such as most elements' outer s, or in no orbital, as between the atoms. Most metals' empty p shells aren't projected on, so their neighbours' counts and shares take in part of that weight.", "These states are calculated without spin–orbit coupling, which would split Pt 5d.", "The remaining notes are on the crystal's structure and ground state.", "r²SCAN puts the magnetic metals Cr, Fe and Co too low in energy beside many of their compounds, so one that has been made can seem unstable, most of all where that element is among its competing phases.", "The magnetic orders were compared without spin–orbit coupling, which is strong on Rh, and can change which is lowest.", "r²SCAN can give a metal moments that are too large, or that the real one lacks, and can choose the wrong order."], "structure": {"cell": {"a": 5.971}, "sites": [["Fe", "4a", 0, 0, 0], ["Rh", "4c", 0.25, 0.25, 0.25], ["Pt", "4d", 0.75, 0.75, 0.75], ["Cu", "4b", 0.5, 0.5, 0.5]], "relaxed_in": "r²SCAN", "starting_structure": "a calculated one from the Alexandria database"}, "values": {"filled_shells": {"Fe 3d": {"electrons_per_atom": 6.4, "centre_eV": -3.61, "lower_mark_eV": -5.5, "upper_mark_eV": -1.1}, "Rh 4d": {"electrons_per_atom": 8.5, "centre_eV": -2.42, "lower_mark_eV": -5.1, "upper_mark_eV": -0.5}, "Pt 5d": {"electrons_per_atom": 9.1, "centre_eV": -3.54, "lower_mark_eV": -5.5, "upper_mark_eV": -1.0}, "Cu 3d": {"electrons_per_atom": 9.7, "centre_eV": -2.27, "lower_mark_eV": -4.2, "upper_mark_eV": -0.9}}, "states_at_the_fermi_level_per_eV_per_atom": 0.27, "mean_states_per_eV_per_atom_in_ranges_from_the_fermi_level": {"−1.5 to 0 eV": 1.44, "−0.3 to 0 eV": 0.58, "0 to 0.3 eV": 0.21, "0 to 1.5 eV": 0.56}, "shares_at_the_fermi_level_percent": {"Rh 4d": 31, "Fe 3d": 17, "Cu 3d": 15, "Pt 5d": 14, "the rest": 23}, "states_at_the_fermi_level_per_eV_per_atom_of_its_element": {"Fe 3d": 0.19, "Rh 4d": 0.34, "Pt 5d": 0.15, "Cu 3d": 0.16}}, "ground_state": {"method": "r²SCAN", "program": "our DFT code", "energy_above_hull_meV_per_atom": 8, "magnetic_order": "ferromagnetic"}, "notes_on_the_results": {"notes": ["Within 1.5 eV of the Fermi level the density of states, per eV and atom and averaged over about 0.1 eV, is highest (2.78) at the lower end of that range. Within 1.5 eV of the Fermi level it is lowest (0.14) at +0.50 eV."]}, "run_times": {"this_property": ["Our DFT code, r²SCAN single point with density of states (4 atoms, 10×10×10 k-mesh, 19×19×19 k-mesh for the density of states, spin-polarised): 44 s on 4 vCPUs (AMD EPYC)."]}}